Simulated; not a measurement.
{"formula": "Rb2IrBr2Cl4", "space_group": "I4/mmm", "property": "magnetic moments under pressure", "method": {"name": "r²SCAN+rVV10, from cells of slightly less and more volume with the shape and atoms relaxed, at 0 K", "program": "The DFT code (and the DFT code for the ground state's spin–orbit coupling)", "known_error": "In our tests of r²SCAN on three strongly magnetic metals, the net moment's fall with pressure was within 12% of the measured one in two of them, but three times too small in YFe₂, and in 29 crystals whose d ln m/d ln V was 1 or more, another meta-GGA found no magnetic order in half, and typically differed by a factor of two in the rest."}, "notes": ["The values leave out spin–orbit coupling.", "The remaining notes are on the crystal's structure and ground state.", "Without a U, r²SCAN+rVV10 can turn an insulating oxide or halide with moments into a metal.", "The magnetic orders were compared without spin–orbit coupling, which is strong on Ir, and can change which is lowest.", "r²SCAN+rVV10 can give a metal moments that are too large, or that the real one lacks, and can choose the wrong order."], "structure": {"cell": {"a": 7.179, "c": 9.563}, "sites": [["Rb", "4d", 0, 0.5, 0.25], ["Ir", "2a", 0, 0, 0], ["Br", "4e", 0, 0, 0.2571], ["Cl", "8h", 0.2304, 0.2304, 0]], "relaxed_in": "r²SCAN+rVV10", "starting_structure": "a calculated one, made by putting other elements into a structure from the Materials Project or the Crystallography Open Database and relaxing it with the learned potential PET-OMat"}, "values": {"log_moment_slope_with_log_volume": null, "hydrostatic_bulk_modulus_GPa": 20.3}, "ground_state": {"method": "r²SCAN+rVV10", "program": "The DFT code, and the DFT code for spin–orbit coupling, in r²SCAN's locally collinear form", "energy_above_hull_meV_per_atom": 3, "magnetic_order": "ferromagnetic"}, "notes_on_the_results": {"notes": ["With 2% less and more volume (steps of 0.02 in ln V), and the shape and atoms relaxed, in the same magnetic order, the pressure changes by +0.44 and −0.38 GPa, which is a bulk modulus of 20.3 GPa. Each 1% of volume changes a by 0.36% and c by 0.28%.", "The remaining notes are on the crystal's structure and ground state.", "The crystal's relaxation began in space group Fmmm with 9 atoms in the primitive cell, and ended within 0.03 Å of the higher symmetry of space group I4/mmm.", "Spin–orbit coupling takes the ground state's density of states at the Fermi level from 0.57 to 0.07 per eV per atom. So large a change may come from a sharp peak, and is then unreliable. The states vary steeply with energy near the Fermi level, so their average can be far from the density at that level itself.", "Spin–orbit coupling takes the ground state's largest spin moment from 0.51 to 0.20 μB.", "With spin–orbit coupling, Ir's spin density can point many ways within each atom, and r²SCAN has no unique form for that. The run with it takes the locally collinear form, which follows the spin's direction at each point. The gap and Ir's spin can depend strongly on that choice, and on the code. The projected form, which is the DFT code's default and takes only the spin along one axis, tends to give narrower gaps, and the multicollinear form wider ones. None is known to be the most accurate."]}, "run_times": {"this_property": ["r²SCAN+rVV10 relaxation in a fixed cell, 8 runs (9 atoms, 7×7×7 k-mesh, spin-polarised): from 21 s (2 steps) to 45 s (4 steps) on 16 vCPUs (Intel Xeon), summing to 4.0 min."]}}